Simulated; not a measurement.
{"formula": "BaCaAu10", "space_group": "Pmmm", "property": "electric field gradients and quadrupole couplings", "method": {"name": "r²SCAN", "program": "dft", "known_error": "These runs use's own PAW data, which differ from the ground state's."}, "notes": ["The gradients are for atoms at rest. Vzz is the tensor's principal value of largest size. A coupling is the size of eQVzz/h, for the isotope's tabulated quadrupole moment Q (Stone, IAEA, INDC(NDS)-0833, 2021). A site's number counts its element's sites in the structure's order.", "Spin–orbit coupling is left out, which can move the gradients at and beside Au. In our tests it moved some heavy elements' by next to nothing, and Bi's in Bi₂Se₃ by over half."], "caution": "Some of these results are doubtful; see the notes after them.", "values": {"sites": {"Ba": {"Vzz_1e21_V_per_m2": 9.0, "asymmetry": 0.19, "isotope": "137Ba", "quadrupole_coupling_size_MHz": 51.4, "highest_NQR_line_MHz": 25.8}, "Ca": {"Vzz_1e21_V_per_m2": 2.94, "asymmetry": 0.12, "isotope": "43Ca", "quadrupole_coupling_size_MHz": 2.9, "highest_NQR_line_MHz": 0.621}, "Au1": {"Vzz_1e21_V_per_m2": 22.1, "asymmetry": 0.52, "Vzz_axis": "along b", "isotope": "197Au", "quadrupole_coupling_size_MHz": 293, "highest_NQR_line_MHz": 153}, "Au2": {"Vzz_1e21_V_per_m2": -23.7, "asymmetry": 0.87, "Vzz_axis": "along c", "isotope": "197Au", "quadrupole_coupling_size_MHz": 313, "highest_NQR_line_MHz": 175}, "Au3": {"Vzz_1e21_V_per_m2": -22.5, "asymmetry": 0.03, "Vzz_axis": "along a", "isotope": "197Au", "quadrupole_coupling_size_MHz": 297, "highest_NQR_line_MHz": 149}, "Au4": {"Vzz_1e21_V_per_m2": -25.5, "asymmetry": 0.32, "Vzz_axis": "along a", "isotope": "197Au", "quadrupole_coupling_size_MHz": 338, "highest_NQR_line_MHz": 172}, "Au5": {"Vzz_1e21_V_per_m2": 23.5, "asymmetry": 0.66, "Vzz_axis": "at 88° to its shortest bond (to Au)", "isotope": "197Au", "quadrupole_coupling_size_MHz": 311, "highest_NQR_line_MHz": 167}}}, "structure": {"cell": {"a": 4.63, "b": 5.664, "c": 9.805}, "sites": [["Ba", "1a", 0, 0, 0], ["Ca", "1g", 0, 0.5, 0.5], ["Au", "1d", 0.5, 0, 0.5], ["Au", "1f", 0.5, 0.5, 0], ["Au", "2q", 0, 0, 0.3429], ["Au", "2r", 0, 0.5, 0.1824], ["Au", "4v", 0.5, 0.2508, 0.2531]], "relaxed_in": "r²SCAN", "starting_structure": "a calculated one from the Alexandria database"}, "ground_state": {"method": "r²SCAN", "program": "dft", "energy_above_hull_meV_per_atom": 3, "magnetic_order": "none"}, "notes_on_the_results": {"notes": ["By Löwdin's projections in the DFT code, Au2's d orbitals hold 9.74 electrons, and dxy + dx²−y² − (dxz + dyz)/2 − dz² is +0.03, with z along the axis of Vzz; Au4's d orbitals hold 9.74 electrons, and dxy + dx²−y² − (dxz + dyz)/2 − dz² is +0.03, with z along the axis of Vzz; Au5's d orbitals hold 9.73 electrons, and dxy + dx²−y² − (dxz + dyz)/2 − dz² is −0.03, with z along the axis of Vzz. These counts move charge from anions to cations, so they compare only between sites with like neighbours, and to about 0.03 electron. A positive imbalance makes Vzz more positive, but uneven p orbitals, which aren't counted, often outweigh it.", "The gradient at Au1, Au2, Au3, Au4 and Au5 is less sure than the known error says. Those of linear gold(I) were 11 to 38% too small, and those of square-planar gold(III) up to 1.9 mm/s off, most of all where the measured one is near zero.", "At Ba and Ca, a coarser mesh of k-points may change the gradient by up to a quarter, or by 0.04 × 10²¹ V/m² where it is small.", "Where the asymmetry is near 1, Vzz's sign and axis say little."]}, "run_times": {"this_property": ["r²SCAN single point with electric field gradients (12 atoms, 770 k-points): 2.9 min on 4 vCPUs (Intel Xeon).", "r²SCAN single point with electric field gradients on a coarser k-mesh as a check (12 atoms, 336 k-points): 59 s on 4 vCPUs (Intel Xeon).", "r²SCAN single point (12 atoms, 336 k-points): 60 s on 4 vCPUs (Intel Xeon).", "Together these used 20 vCPU-minutes."]}}